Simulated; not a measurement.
{"formula": "KBi4F13", "space_group": "I-4", "property": "point defect", "of": {"defect": "interstitial H"}, "method": {"name": "HSE06 supercell at one k-point, with the atoms held where r²SCAN left them after a search in PBEsol, and corrected for its size", "program": "VASP 6.6.1, with our DFT code for the band gap and the permittivities, and pydefect 0.10.1 for the correction", "known_error": "Hydrogen's levels were 0.09 eV from measured ones on average in eight semiconductors, though in wide gaps it came out deep where a shallow state is also seen."}, "notes": ["Charges from +1 to −1 were calculated, in a supercell of 72 atoms whose images lie 11.1 Å apart. There, at one mean-value k-point, away from Γ, VASP relaxed twelve defect structures with PBEsol, and then, with r²SCAN, the best at each charge that the defect held. A relaxation stops, often at its first step in the second functional, once it is predicted to gain under 4 meV more in the first or 8 meV in the second, and that gain is counted. One that runs out of steps may have up to 50 meV left. The size correction (after Kumagai and Oba) uses a static permittivity of 19 to 31 by axis.", "Only its likeliest places were calculated, so a lower one may have been missed. Only the nearest neighbours are listed, so longer bonds may be left out.", "In such a compound of Bi, HSE06's gap may be too wide as well as too narrow, and the levels' depths err with it.", "The remaining notes are on the crystal's structure and ground state.", "Without spin–orbit coupling, the gap in r²SCAN of a compound of Pb, Bi or Po can be far wider than the real one, as it is in PbTe and Bi₂Te₃.", "With spin–orbit coupling a gap in r²SCAN is usually too narrow, so it needn't be nearer the real one than the gap without."], "values": {"host_band_gap_eV": 6.61, "stable_charges": [1, -1], "transition_levels": [{"charges": "+1/-1", "above_valence_band_eV": 4.75, "below_conduction_band_eV": 1.85}]}, "structure": {"cell": {"a": 9.131, "c": 6.227}, "sites": [["K", "2a", 0, 0, 0], ["Bi", "8g", 0.0552, 0.2998, 0.5072], ["F", "2c", 0, 0.5, 0.25], ["F", "8g", 0.0636, 0.3579, 0.893], ["F", "8g", 0.0879, 0.8561, 0.6723], ["F", "8g", 0.118, 0.7664, 0.2759]], "relaxed_in": "r²SCAN", "starting_structure": "a guess, made by putting other elements into another crystal's structure, and relaxing or resizing it with learned potentials"}, "ground_state": {"method": "r²SCAN", "program": "our DFT code", "energy_above_hull_meV_per_atom": 0, "magnetic_order": "none"}, "notes_on_the_results": {"notes": ["VASP then ran HSE06 on three of the defect's structures and on the perfect cell, with the atoms held. Those are the states that were stable in r²SCAN or might become so, and the hybrid hasn't tested any other charge. The valence-band top is the perfect cell's highest level, moved by r²SCAN's step from its k-point to the true top, and the gap of 6.6 eV is HSE06's by our DFT code. These values leave out spin–orbit coupling, which narrows the ground state's gap by 0.80 eV.", "As the Fermi level rises through the gap, the defect's charge goes from +1 to −1. (+1/−1) lies 4.75 eV above the valence-band top and 1.85 eV below the conduction-band bottom. It takes more than one electron at once (negative U), and there the charge 0 lies 0.69 eV higher.", "Counting from the valence-band top, the study from r²SCAN's energies, in the same gap, has (+1/−1) at 4.61 eV.", "At a charge of +1, it has 2 F at 1.08 to 1.20 Å. At a charge of −1, it has 1 Bi at 1.79 Å and 1 K at 2.67 Å."]}, "run_times": {"this_property": ["Our DFT code, HSE06 single point with band energies (18 atoms, 3×3×3 k-mesh, bands at 3 k-points): 64 s on 16 vCPUs (Intel Xeon).", "Our DFT code, r²SCAN single point with band energies (18 atoms, 5×5×5 k-mesh, bands at 4 k-points): 26 s on 4 vCPUs (Intel Xeon).", "Our DFT code, r²SCAN DFPT Γ-point phonons, permittivity and Born charges with their ground state (18 atoms, 32 k-points, further k-points of its own for the field's response): 33 s on 16 vCPUs (AMD EPYC).", "pydefect, finite-size charge corrections, 14 runs: 2 to 4 s each on 4 vCPUs, summing to 36 s.", "Its runs, timed or not, include those on the perfect crystal, and the semilocal search for the defect's structures."]}}